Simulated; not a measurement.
{"formula": "Ba3Mg4In2", "space_group": "C2/m", "property": "relaxed structure and formation energy", "method": {"name": "r²SCAN", "program": "dft", "known_error": "On alloys and other crystals with few anions or none in our tests, it missed measured formation enthalpies by 0.05 eV per atom and volumes by 1.5% on average. Its competing phases and elements may have used any of our builds. Put on one zero, their energies agreed within 0.13 meV per atom in nine of ten, but about one magnetic run in fifty ended in another state."}, "notes": ["The hull is built from a list of measured and predicted phases of these elements, in the same method. Most of those were relaxed by a learned potential and then loosely by DFT, which in a few left the potential's cell as it was.", "The states at the Fermi level are averaged over about 0.1 eV.", "A label such as Ba1 counts that element's sites, in the structure's order.", "The formation energy is relative to bcc Ba, hcp Mg and tetragonal In.", "Our list of phases has no other structure of this formula, so none was compared."], "structure": {"cell": {"a": 12.62, "b": 5.348, "c": 10.254, "beta": 114.08}, "sites": [["Ba", "2a", 0, 0, 0], ["Ba", "4i", 0.3216, 0, 0.3488], ["Mg", "4i", 0.0329, 0, 0.366], ["Mg", "4i", 0.3047, 0, 0.9662], ["In", "4i", 0.4223, 0, 0.7489]], "relaxed_in": "r²SCAN", "before_relaxation": {"source": "a calculated one from the Alexandria database", "space_group": "C2/m", "cell": {"a": 12.526, "b": 5.399, "c": 10.25, "beta": 114.4}, "sites": [["Ba", "2a", 0, 0, 0], ["Ba", "4i", 0.3239, 0, 0.3472], ["Mg", "4i", 0.0366, 0, 0.3696], ["Mg", "4i", 0.2981, 0, 0.961], ["In", "4i", 0.417, 0, 0.746]]}}, "values": {"formation_energy_eV_per_atom": -0.244, "energy_above_hull_meV_per_atom": 82, "cohesive_energy_eV_per_atom": 2.22, "band_gap_eV": 0.0, "states_at_fermi_level_per_eV_per_atom": 0.78, "unenhanced_sommerfeld_coefficient_mJ_per_K2_per_mol_of_atoms": 1.85, "density_g_per_cm3": 3.88, "volume_Å3_per_atom": 35.1, "magnetic_order": "none", "dimensions_of_bonding": 3, "is_polar": false, "nearest_neighbours_Å": {"Mg–In": 3.07, "Ba–Mg": 3.56}, "neighbours": {"Ba1": "8 Mg (4 at 3.56, 2 at 3.60 and 2 at 4.00 Å), 4 In at 3.56 Å and 2 Ba at 4.17 Å", "Ba2": "8 Mg at 3.72 to 3.99 Å, 4 In (1 at 3.75, 1 at 3.77 and 2 at 3.89 Å) and 2 Ba at 4.17 and 4.30 Å", "Mg1": "2 In at 3.07 Å, 1 Mg at 3.18 Å and 6 Ba at 3.60 to 3.83 Å", "Mg2": "2 In at 3.14 and 3.49 Å, 2 Mg at 3.21 Å and 6 Ba at 3.56 to 4.00 Å", "In": "4 Mg (2 at 3.07, 1 at 3.14 and 1 at 3.49 Å) and 6 Ba at 3.56 to 3.89 Å"}, "lowest_mixture_of_other_formulas": [{"formula": "BaMgIn", "space_group": "P4/nmm", "share_of_atoms": 0.507, "formation_energy_eV_per_atom": -0.439, "structure_is_from": "Alexandria"}, {"formula": "Ba6Mg23", "space_group": "Fm-3m", "share_of_atoms": 0.28, "formation_energy_eV_per_atom": -0.084, "structure_is_from": "the Materials Project"}, {"formula": "Ba2MgIn", "space_group": "Cmcm", "share_of_atoms": 0.213, "formation_energy_eV_per_atom": -0.375, "structure_is_from": "Alexandria"}], "energy_above_that_mixture_meV_per_atom": 82}, "notes_on_the_results": {"notes": ["DFT reaches this structure both by itself and after a learned potential has taken the relaxation's first steps. No distortion of lower symmetry was looked for, except any that an order of spins or orbitals brings, so the crystal may be unstable against one.", "No moments survive from a start with parallel spins."]}, "run_times": {"relaxation_and_ground_state": ["The learned potential PET-MAD, first guess at the structure, which DFT may not use (9 atoms): 13 s on 4 vCPUs (AMD EPYC).", "r²SCAN single point, 3 runs (9 atoms): from 12 s (108 k-points, light settings) to 24 s (30 k-points, spin-polarised) on 4 vCPUs (AMD EPYC), summing to 56 s.", "r²SCAN single point (9 atoms, 108 k-points, spin-polarised, light settings): 12 s on 16 vCPUs (AMD EPYC).", "r²SCAN relaxation, 7 runs (9 atoms): from 8 s (120 k-points, 2 steps) to 44 s (120 k-points, spin-polarised, 6 steps) on 16 vCPUs (AMD EPYC), summing to 3.5 min.", "r²SCAN single point with band energies (9 atoms, 144 k-points, bands at 222 k-points): 14 s on 16 vCPUs (AMD EPYC).", "Together these used 67 vCPU-minutes."]}}